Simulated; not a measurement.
{"formula": "BaZnAl3", "space_group": "I4mm", "property": "electric field gradients and quadrupole couplings", "method": {"name": "r²SCAN", "program": "dft", "known_error": "In our tests on 74 crystals, 83 quadrupole couplings of various elements lay typically 10% from the measured ones, and within 25% four times in five, though small ones can be far off."}, "notes": ["The gradients are for atoms at rest. Vzz is the tensor's principal value of largest size. A coupling is the size of eQVzz/h, for the isotope's tabulated quadrupole moment Q (Stone, IAEA, INDC(NDS)-0833, 2021). A site's number counts its element's sites in the structure's order."], "caution": "Some of these results are doubtful; see the notes after them.", "values": {"sites": {"Ba": {"Vzz_1e21_V_per_m2": 3.65, "asymmetry": 0.0, "isotope": "137Ba", "quadrupole_coupling_size_MHz": 20.8, "highest_NQR_line_MHz": 10.4}, "Zn": {"Vzz_1e21_V_per_m2": -1.02, "asymmetry": 0.0, "isotope": "67Zn", "quadrupole_coupling_size_MHz": 3.01, "highest_NQR_line_MHz": 0.902}, "Al1": {"Vzz_1e21_V_per_m2": -0.44, "asymmetry": 0.0, "Vzz_axis": "along c (towards a neighbouring Zn)", "isotope": "27Al", "quadrupole_coupling_size_MHz": 1.57, "highest_NQR_line_MHz": 0.471}, "Al2": {"Vzz_1e21_V_per_m2": -2.09, "asymmetry": 0.05, "Vzz_axis": "along c", "isotope": "27Al", "quadrupole_coupling_size_MHz": 7.42, "highest_NQR_line_MHz": 2.23}}}, "structure": {"cell": {"a": 4.443, "c": 11.504}, "sites": [["Ba", "2a", 0, 0, 0], ["Zn", "2a", 0, 0, 0.3819], ["Al", "2a", 0, 0, 0.6157], ["Al", "4b", 0, 0.5, 0.2535]], "relaxed_in": "r²SCAN", "starting_structure": "a guess, made by putting other elements into another crystal's structure, and relaxing or resizing it with learned potentials"}, "ground_state": {"method": "r²SCAN", "program": "dft", "energy_above_hull_meV_per_atom": 0, "magnetic_order": "none"}, "notes_on_the_results": {"notes": ["At Al1, a coarser mesh of k-points changes the gradient by 9%.", "By Löwdin's projections, Al1's p orbital along the axis of Vzz holds 0.87 electrons, and the two across it 0.72 each on average; Al2's p orbital along the axis of Vzz holds 0.89 electrons, and the two across it 0.71 each on average. These counts move charge from anions to cations, so they compare only between sites with like neighbours, and to about 0.03 electron. In our tests an imbalance of under 0.2 electron followed the gradient poorly.", "At Ba and Zn, a coarser mesh of k-points may change the gradient by up to a quarter, or by 0.04 × 10²¹ V/m² where it is small."]}, "run_times": {"this_property": ["r²SCAN single point with electric field gradients (5 atoms, 4,000 k-points): 11 s on 16 vCPUs (AMD EPYC).", "r²SCAN single point with electric field gradients (5 atoms, 1,600 k-points): 16 s on 4 vCPUs (AMD EPYC).", "r²SCAN single point (5 atoms, 864 k-points): 15 s on 4 vCPUs (AMD EPYC).", "Together these used 5.0 vCPU-minutes."]}}